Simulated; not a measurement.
{"formula": "PuPd3", "space_group": "Pm-3m", "property": "optical response and colour of a metal", "method": {"name": "r²SCAN", "program": "dft", "known_error": "In our tests on 21 metals, its reflectance near 633 nm missed the measured one by 4 percentage points in the median, but by 19 to 28 in copper, TiN and AuAl₂, and in an earlier test by 38 in VN."}, "notes": ["The spectrum is that of independent particles, without local fields or spin–orbit coupling. The free electrons' damping isn't calculated, but taken as 0.1 eV. The transitions between bands are smeared by 0.1 eV, and their lifetimes, which would smooth peaks and dips, are left out.", "A reflectance is a flat surface's at normal incidence, and the colour is that of its mirror reflection in daylight. They and ε are means over polarisations. The film is free-standing and has that mean ε, and the sunlight is AM1.5G. The sphere is far smaller than the wavelength, and a value for a range is a mean over photon energy.", "The lowest plasmon is taken as the first energy at which ε₁ rises through zero with an ε₂ under 2, or under 5 if that zero is sharp. The strongest peak of energy loss can lie far higher. Over 8 eV ε₁ often grazes zero, so the plasmon can be many eV wide, and another zero could have counted. Its energy hasn't been tested against measurement.", "The remaining notes are on the crystal's structure and ground state.", "A partly filled 5f shell has several states in r²SCAN, and a calculation can end in one that is up to 0.1 eV per atom above the lowest, with another gap and another ranking of the magnetic orders. In our tests, r²SCAN's volumes for metals with moments on plutonium ran from 6% too small to 10% too large.", "The ground state's moments on plutonium are the spins alone, without the orbital moments that spin–orbit coupling brings. The real moments on plutonium, and their order, may be quite different, and in many such metals they vanish.", "DFT can miss strong correlation in the 5f bands of plutonium, so the real states at the Fermi level may be quite different.", "r²SCAN can give a metal moments that are too large, or that the real one lacks, and can choose the wrong order."], "caution": "Some of these results are doubtful; see the notes after them.", "values": {"polarisation_of_plasmon_and_onset": "in the direction in which the crystal conducts best", "lowest_plasmon_eV": 9.39, "interband_onset_eV": null, "reflectance_percent": {"450 nm": 51, "550 nm": 48, "633 nm": 43, "650 nm": 42}, "permittivity_at_633_nm": {"ε1": 20, "ε2": 9.3}, "interband_ε2": {"0.5 eV": 12, "0.75 eV": 7.3, "1 eV": 9.3, "1.25 eV": 6.8, "1.5 eV": 4.6, "2 eV": 10, "3 eV": 25, "5 eV": 13}, "colour_CIELAB": {"L*": 74, "a*": -2, "b*": -4, "C*": 5}, "sunlight_absorbed_by_an_opaque_piece_percent": 54, "daylight_through_a_10_nm_film_percent": 23, "width_of_hyperbolic_range_eV": null, "absorption_of_a_small_sphere_in_water_um2_per_um3": {"400 to 700 nm": 6.3, "700 to 1350 nm": 7.1}, "mean_interband_ε2_from_800_to_2500_nm": 7.5}, "structure": {"cell": {"a": 4.137}, "sites": [["Pu", "1a", 0, 0, 0], ["Pd", "3c", 0, 0.5, 0.5]], "relaxed_in": "r²SCAN", "starting_structure": "a measured one from the Crystallography Open Database"}, "ground_state": {"method": "r²SCAN", "program": "dft", "energy_above_hull_meV_per_atom": 0, "magnetic_order": "antiferromagnetic"}, "notes_on_the_results": {"notes": ["The free electrons' plasma energy is 3.90 eV (4.2 along c, 3.7 along b and 3.7 along a). The plasmon is given for light polarised in the direction in which the crystal conducts best. That polarisation's ε₁ first rises through zero at 1.08 eV, but with an ε₂ of 6.4 that is too damped to count as a plasmon. The lowest zero that is sharp, or has little loss, is the plasmon at 9.39 eV.", "Up to 8 eV, the mean ε₂ of the transitions between bands has a local peak of 27 at 3.2 eV. For light polarised in the direction in which the crystal conducts best, the ε₂ of the transitions between bands is already over 1 at 0.3 eV, the lowest energy that is looked at, so no onset is given. A clear window, in which it stays under 1 just above the plasmon, is looked for only where the plasmon lies under 5 eV.", "Between 0.5 and 5 eV, a small sphere of it in water absorbs with its most prominent peak at 1.05 eV, where its cross-section for each volume is 11 μm² per μm³ and ε is −1.1 + 6.6i for the polarisation that absorbs most. By 5 eV that cross-section has risen further, to 40. The sphere's plasmon needs ε₁ near −3.5 and a small ε₂.", "From 4.27 eV to 4.43 eV, ε₁ is negative for one polarisation and positive for another. But to count as hyperbolic it has to be larger in size than ε₂ in both, and no such range is 0.05 eV wide. Within that stretch it comes nearest at 4.31 eV, where ε is −0.70 + 12i along a and 0.66 + 11i along c.", "These are the figures of the magnetic order that is given, and can change much with that order. The plasma energy and colour can be far off if the moments are false. Correlation, which makes the electrons of a narrow f band heavier, is left out, so the real plasma energies are probably lower. Its magnetic order, with its orbitals, has less symmetry than the structure, and so adds to any difference between polarisations. Domains, or warmth, would average that part out. r²SCAN misplaces the f levels of Pu, so the transitions from or to them are unreliable.", "The order of its spins splits polarisations that the structure makes alike, so its contrast between polarisations and any hyperbolic range may owe something to that order, and aren't given as values.", "The remaining notes are on the crystal's structure and ground state.", "Learned potentials relaxed some other structures of this formula and put them higher, and DFT didn't calculate them, so one may still be lower.", "Spin–orbit coupling takes the ground state's density of states at the Fermi level from 0.79 to 1.34 per eV per atom. So large a change may come from a sharp peak, and is then unreliable."]}, "run_times": {"this_property": ["r²SCAN single point with independent-particle optics (8 atoms, 576 k-points, 97 empty bands, spin-polarised): 61 min on 4 vCPUs (AMD EPYC)."]}}